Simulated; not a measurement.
{"formula": "Ca3UZr2N6", "space_group": "C2/m", "property": "magnetic ground state among collinear orders", "method": {"name": "r²SCAN", "program": "dft", "known_error": "On compounds of Ce, Yb and the actinides in our tests, it told rightly whether a magnet has a net moment or is an antiferromagnet in 29 of 41, and gave moments to 30 of 43 that have no magnetic order. Its competing phases and elements may have used any of our builds. Put on one zero, their energies agreed within 0.13 meV per atom in nine of ten, but about one magnetic run in fifty ended in another state."}, "notes": ["The moments are spins alone, and a site's is that within a sphere whose radius is about 0.4 of its atom's shortest bond.", "The values with spin–orbit coupling rest on a further run, with no atom moved and the spins started along c. All the others leave it out. A small change in an actinide's spin doesn't show that the coupling matters little.", "A partly filled 5f shell has several states in r²SCAN, and a calculation can end in one that is up to 0.1 eV per atom above the lowest, with another gap and another ranking of the magnetic orders. In our tests, r²SCAN's volumes for metals with moments on uranium ran from 4% too small to 7% too large. In our tests against measurement, r²SCAN bound U₂N₃ too strongly, by 0.12 to 0.15 eV per atom, though it had UN's formation energy right.", "The moments on uranium are the spins alone, without the orbital moment, which opposes the spin and is usually as large or larger. The real moments on uranium, and their order, may be quite different, and in many such metals they vanish.", "DFT can miss strong correlation in the 5f bands of uranium, so the real states at the Fermi level may be quite different.", "r²SCAN can give a metal moments that are too large, or that the real one lacks, and can choose the wrong order."], "caution": "Some of these results are doubtful; see the notes after them.", "structure": {"cell": {"a": 5.829, "b": 10.093, "c": 5.937, "beta": 109.1}, "sites": [["Ca", "2a", 0, 0, 0], ["Ca", "4g", 0, 0.3312, 0], ["U", "2d", 0, 0.5, 0.5], ["Zr", "4h", 0, 0.1664, 0.5], ["N", "4i", 0.239, 0, 0.7134], ["N", "8j", 0.2374, 0.3338, 0.7146]], "relaxed_in": "r²SCAN", "starting_structure": "a calculated one from the Alexandria database"}, "values": {"magnetic_order": "ferromagnetic", "kind_of_order_is_decided_in_this_method": false, "net_moment_μB_per_formula_unit": 1.01, "magnetisation_T": 0.071, "site_moments_μB": {"U": 0.87}, "spin_polarisation_at_fermi_level_percent": -1, "with_spin_orbit": {"sizes_of_spin_moments_μB": {"U": 0.78}, "net_spin_moment_μB_per_formula_unit": 0.97}, "without_it_on_the_same_k_points": {"sizes_of_spin_moments_μB": {"U": 0.88}, "net_spin_moment_μB_per_formula_unit": 1.07}, "list_of_orders": [{"order": "spins opposed in 2/3 of the U–U pairs at 5.83 Å, none at 5.94 Å and all at 6.82 Å", "energy_meV_per_magnetic_atom": -0.7}, {"order": "spins opposed in none of the U–U pairs at 5.83 Å, all at 5.94 Å and all at 6.82 Å", "energy_meV_per_magnetic_atom": -0.5}, {"order": "parallel spins", "energy_meV_per_magnetic_atom": 0}, {"order": "spins opposed in 2/3 of the U–U pairs at 5.83 Å, none at 5.94 Å and none at 6.82 Å", "energy_meV_per_magnetic_atom": 2.0}]}, "ground_state": {"method": "r²SCAN", "program": "dft", "energy_above_hull_meV_per_atom": 0}, "notes_on_the_results": {"notes": ["By their coarse meshes of k-points, the list's energies can be several meV off.", "The polarisation is averaged over about 0.1 eV, and is negative since it favours the minority spin.", "The magnetic order is undecided, since the lowest states are too close to rank with confidence. One of them has opposed spins and no net moment, and the values are for another.", "This is the lowest state found from seven collinear starts. The list's distances and energies, per U, are from rougher runs with fewer k-points, on the structure relaxed from parallel spins. With the full k-points, and relaxed only where that promised a gain, the best other state lies 1.1 meV per U higher. The list leaves out further states, from +2.7 up."]}}